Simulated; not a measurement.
{"formula": "Cs2NaBiCl6", "space_group": "Fm-3m", "property": "an insulator's gap by self-consistent GW, with excitons in the screening", "method": {"name": "QSGW with the vertex, starting from the crystal as relaxed in r²SCAN+rVV10", "program": "VASP 6.6.1; our DFT code", "as_run": ["QSGW with the vertex, by VASP on top of our DFT code's G₀W₀, on the structure that r²SCAN+rVV10 relaxed in our DFT code, without spin–orbit coupling or phonons. Starting from HSE06, the levels and orbitals are iterated in both G and the screening, first plainly and then with the attraction between electrons and holes in the screening."], "by_quantity": ["band gap, least direct gap: QSGW with the vertex"], "in_general": "Quasiparticle self-consistent GW, with a vertex that adds the attraction between electrons and holes to its screening, and so removes most of plain QSGW's excess. A like method missed measured gaps by 0.3 eV on average over 101 crystals (Großmann and colleagues, 2025). Spin–orbit coupling and phonons, which both narrow gaps, are left out. Our DFT code calculates the first step and VASP the further cycles. Our own scripts extrapolate the first step in plane waves and k-points, add the cycles' change, corrected for their coarse mesh, and interpolate onto denser bands.", "caveats": ["The vertex's step is from 4 k-points, with 36 filled bands and 69 empty ones. The numerical error is about ±0.35 eV, its largest part from the vertex's bands and cycles."]}, "notes": ["QSGW with the vertex, by VASP on top of our DFT code's G₀W₀, on the structure that r²SCAN+rVV10 relaxed in our DFT code, without spin–orbit coupling or phonons. Starting from HSE06, the levels and orbitals are iterated in both G and the screening, first plainly and then with the attraction between electrons and holes in the screening.", "The attraction between electrons and holes makes the electrons screen more strongly, and that is what narrows the gap."], "structure": {"cell": {"a": 10.767}, "sites": [["Cs", "8c", 0.25, 0.25, 0.25], ["Na", "4a", 0, 0, 0], ["Bi", "4b", 0.5, 0.5, 0.5], ["Cl", "24e", 0.2502, 0, 0]], "relaxed_in": "r²SCAN+rVV10", "starting_structure": "a measured one from the Crystallography Open Database"}, "values": {"band_gap_by_QSGW_with_the_vertex_in_eV": 6.38, "least_direct_gap_by_QSGW_with_the_vertex_in_eV": 6.6}, "notes_on_the_results": {"notes": ["Band gap by QSGW with the vertex: 6.38 eV, indirect, from W to L. The least direct gap is 6.60 eV, at L.", "Between the two edge states HSE06 gives a gap of 4.68 eV, one step of GW from it gives 6.29, QSGW gives 6.94 and QSGW with the vertex gives 6.38.", "Spin–orbit coupling narrows r²SCAN's gap by 0.99 eV, which isn't included."], "on_the_method": {"uncertainty_of_the_calculation": {"band gap": "0.35 eV"}}}, "run_times": {"this_calculation": ["Our DFT code, G₀W₀@HSE06 quasiparticle energies with their ground state, 2 runs (10 atoms, 751 bands, 100 eV screening cutoff): 33 s (2×2×2 k-mesh) and 40 s (16 k-points) on 4 vCPUs (AMD EPYC).", "Our DFT code, G₀W₀@r²SCAN quasiparticle energies with their ground state, 3 runs (10 atoms, 1 k-point): from 9 s (751 bands, 100 eV screening cutoff) to 28 s (1,548 bands, 165 eV screening cutoff) on 4 vCPUs (AMD EPYC), summing to 52 s.", "Our DFT code, G₀W₀@r²SCAN quasiparticle energies with their ground state (10 atoms, 1 k-point, 3,016 bands, 260 eV screening cutoff): 31 s on 16 vCPUs (Intel Xeon).", "Our DFT code, r²SCAN+rVV10 single point with band energies (10 atoms, 3×3×3 k-mesh, bands at 1 k-point): 4 s on 4 vCPUs (AMD EPYC).", "Our DFT code, r²SCAN single point, 2 runs (10 atoms): 4 s (3×3×3 k-mesh) and 4 s (5×5×5 k-mesh) on 4 vCPUs (AMD EPYC).", "Our DFT code, r²SCAN single point with band energies, 2 runs (10 atoms, 3×3×3 k-mesh): 6 s (bands at 22 k-points) and 10 s (bands at 13 k-points) on 4 vCPUs (AMD EPYC).", "Our DFT code, r²SCAN+SOC single point with band energies (10 atoms, 3×3×3 k-mesh, with a search for the band edges over many further k-points): 10 s on 16 vCPUs (Intel Xeon)."]}}